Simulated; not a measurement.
{"formula": "CaTi(BO3)2", "space_group": "R-3", "property": "band gap", "method": {"name": "HSE06, without phonons or spin–orbit coupling, but for the values that name the coupling", "program": "dft"}, "notes": ["Coordinates of k are in the reciprocal axes of the conventional cell."], "structure": {"cell": {"a": 4.816, "c": 15.602}, "sites": [["Ca", "3a", 0, 0, 0], ["Ti", "3b", 0, 0, 0.5], ["B", "6c", 0, 0, 0.2385], ["O", "18f", 0.0273, 0.4082, 0.9071]], "relaxed_in": "r²SCAN", "starting_structure": "a calculated one, made by putting other elements into a structure from the Materials Project or the Crystallography Open Database and relaxing it with the learned potential PET-OMat"}, "values": {"band_gap_eV": 4.91, "gap_type": "direct", "valence_top_at": "zone-boundary point k = (0, 0.5, 1)", "conduction_bottom_at": "zone-boundary point k = (0, 0.5, 1)", "least_direct_gap_eV": 4.91, "band_gap_with_spin_orbit_eV": 4.91}, "ground_state": {"method": "r²SCAN", "program": "dft", "energy_above_hull_meV_per_atom": 7, "band_gap_eV": 3.56, "magnetic_order": "none"}, "notes_on_the_results": {"notes": ["Spin–orbit coupling doesn't change the gap in r²SCAN on this structure, and so is taken not to change HSE06's."], "on_the_method": {"known_error": "In our tests on 35 oxides of early transition metals to which it gave over 4 eV, HSE06's gap was always wider than the measured one, mostly an edge of absorption, by 1.0 eV on average."}}, "run_times": {"this_property": ["HSE06 single point with band energies (10 atoms, 4×4×4 k-mesh, bands at 2 k-points): 12 s on 16 vCPUs (AMD EPYC).", "r²SCAN+SOC single point with band energies (10 atoms, 98 k-points, with a search for the band edges over many further k-points): 10 s on 16 vCPUs (AMD EPYC).", "Together these used 5.9 vCPU-minutes.", "Of these, the runs added for a study of the band edges with spin–orbit coupling (methods run: r²SCAN+SOC) used 2.7 vCPU-minutes.", "A calculation may also rest on runs that weren't added for it."]}}